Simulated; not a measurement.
{"material": "amorphous SiO₂/largely crystalline HfO₂ with an oxide layer of 75% Ta and 25% In", "family": "dipole layers between amorphous silica and largely crystalline hafnia", "design": {"dopant": "In", "codopant": "Ta", "share": 75}, "added_cations_1e14_per_cm2": {"In": 1.81, "Ta": 5.44}, "method": "Learned potentials made this structure. NEP89 quenched the two films, and PET-MAD relaxed them, and then, with every mass set to 25 u, melted the middle of the stack at 5000 K, held it at 3200 K for 4.5 ps, cooled it to 1400 K in 9 ps and then to 100 K, and relaxed it. r²SCAN at 500 eV (PAW, Γ point, dipole correction) then relaxed it for up to 12 steps, towards 0.12 eV/Å. Atoms tagged 0 stayed where the potentials put them, and those tagged 2 moved as one body. The undoped stacks' and crystalline oxides' values were calculated beforehand in the DFT code, with the same PAW files. A threshold shift is the vacuum step of a blank, which is the same stack with a layer of HfO₂, less this stack's.", "check_against_measurements": "This method missed its check: for six elements, differences between mean shifts were 0.32 V off, where 0.25 was allowed and predicting no change gives 0.44. That supports a large change's direction, and not its size. The other quantities are unchecked. No measured shift was compared for In.", "limits": "There is no silicon channel, gate metal or fixed charge, and the layer was put at the interface by hand. The potentials have no explicit long-range electrostatics. PET-MAD's energies favour large dipoles more than r²SCAN's do, so it probably exaggerates differences between layers. The slab's free faces can set its gap. The melt's height is fixed by an assumed volume for each oxide, which the added thickness mostly repeats.", "note": "This is one small glass. Its step scatters from glass to glass by 0.6 to 1.2 V, depending on the layer, so only the mean of many is a prediction. A state's shares are as the DFT code divides it among the atoms, and another division would give other shares.", "zero_of_the_shifts": "The blank only adds HfO₂ to HfO₂, which should shift nothing, yet its vacuum step lies 0.26 ± 0.05 V from that of the stack with no layer, for an unknown cause. So the zero of these shifts is unsure by about that much, and those from the blank were mostly more negative than the measured ones. This layer's mean shift is negative from the blank and positive from the stack with no layer, so the calculation doesn't show which way it moves a threshold.", "threshold_shift_of_all_cells_V": {"mean": -0.148, "standard_error": 0.063, "cells": 125, "mean_from_the_stack_with_no_layer": 0.108}, "r2SCAN": {"vacuum_step_hafnia_less_silica_eV": -1.006, "slab_gap_eV": 2.92, "highest_filled_state_shares": {"Si": 0.0, "O": 0.95, "Hf": 0.04, "Ta": 0.01, "In": 0.0}, "lowest_empty_state_shares": {"Si": 0.04, "O": 0.5, "Hf": 0.03, "Ta": 0.11, "In": 0.32}, "threshold_shift_V": -0.502, "largest_force_left_eV_per_angstrom": 0.501, "dopants": {"In": {"effective_coordination_number": 3.9, "oxygen_bond_angstrom": 2.087, "share_of_its_oxygens_on_Si": 0.75, "share_of_its_oxygens_on_Hf": 0.38}, "Ta": {"effective_coordination_number": 5.34, "oxygen_bond_angstrom": 1.963, "share_of_its_oxygens_on_Si": 0.26, "share_of_its_oxygens_on_Hf": 0.63}}, "Si_O_Si_bridges": 40, "oxygens_on_one_Si": 16, "O_O_bonds": 0}, "structure_from_the_learned_potentials": {"cell_angstrom": [10.5, 10.5, 30.0], "elements": "Si O O O O O O Si O Si O O Si O Si Si O O O O O O O Si O Si Si Si O Si O O Si O Si O O O Si Si O O O O O O Si Si O O O O O O Si Si O O O O O Si Si O O O O Si O Si O Si O Hf Hf O Hf Hf Hf O O Hf Hf O O Hf Hf O Hf O O O O O O O Hf O Hf Hf O O O Hf O O O O O O Hf O O Hf O O O Hf O O O Hf O O O Hf O Hf O O O O O O O Hf Hf O Hf Hf O O O O O O O O O O O Ta O O O O O O O O O O In Ta In Ta Ta O Ta Ta", "tags": "00010101010100010110011010101001110000010110100111100011001011001011111012222121222122121121212221111221221122111111122222211221112121211221211111111111111111111111111111", "positions_angstrom": [[4.192, 7.309, 6.47], [10.113, 2.678, 7.146], [5.676, 0.878, 5.348], [4.444, 4.379, 12.341], [7.445, 2.252, 6.853], [4.606, 7.376, 17.282], [2.158, 2.069, 6.624], [4.712, 8.366, 12.086], [2.629, 6.923, 6.242], [0.49, 10.394, 16.551], [1.363, 6.406, 8.57], [2.397, 5.425, 10.844], [7.486, 5.762, 8.804], [6.693, 7.176, 8.691], [5.198, 10.013, 6.167], [8.472, 0.314, 9.961], [8.448, 8.192, 6.603], [7.719, 5.189, 10.287], [0.065, 2.799, 14.264], [10.499, 6.681, 6.202], [5.989, 3.708, 5.48], [3.831, 3.282, 10.146], [3.153, 8.451, 12.636], [3.377, 1.341, 7.42], [3.087, 6.722, 15.099], [1.363, 6.176, 6.942], [9.719, 10.232, 12.495], [5.959, 2.256, 6.23], [6.342, 0.567, 15.659], [1.162, 3.162, 7.306], [6.44, 9.789, 7.188], [10.344, 4.76, 10.374], [1.008, 5.91, 10.107], [9.756, 0.024, 10.89], [8.837, 1.728, 7.45], [5.156, 6.067, 6.11], [8.263, 9.516, 9.006], [6.666, 4.734, 7.85], [5.213, 7.354, 9.308], [9.751, 3.528, 15.411], [4.788, 8.552, 5.563], [8.493, 3.25, 11.84], [4.819, 5.861, 9.987], [4.737, 2.256, 7.33], [7.271, 0.864, 10.913], [1.644, 3.34, 8.861], [6.424, 5.077, 6.256], [7.65, 1.847, 12.163], [8.75, 10.256, 18.883], [6.196, 2.241, 12.773], [0.676, 10.435, 13.145], [8.926, 6.031, 8.12], [8.643, 1.626, 9.058], [3.774, 10.405, 6.836], [4.815, 2.963, 13.243], [8.956, 4.722, 11.248], [4.245, 7.67, 8.067], [7.83, 5.786, 5.755], [4.96, 8.437, 10.485], [1.404, 4.589, 6.619], [0.765, 7.304, 13.549], [10.119, 7.249, 12.368], [8.938, 6.659, 6.61], [8.978, 0.225, 6.838], [9.285, 8.637, 12.606], [2.813, 1.052, 8.917], [0.43, 7.199, 10.946], [2.468, 2.368, 9.875], [1.645, 2.08, 11.181], [3.892, 4.776, 10.776], [5.335, 7.014, 12.673], [8.029, 9.513, 7.396], [7.497, 8.898, 17.28], [9.618, 1.529, 24.226], [4.37, 9.363, 23.125], [0.872, 7.924, 24.649], [6.119, 1.528, 24.226], [7.834, 0.424, 17.093], [9.618, 6.779, 24.225], [1.177, 1.338, 16.861], [2.62, 8.246, 22.832], [7.868, 9.366, 23.128], [2.62, 6.776, 24.222], [6.088, 9.752, 19.134], [0.866, 5.483, 24.591], [0.869, 4.112, 23.123], [2.487, 5.347, 20.497], [7.864, 5.485, 24.598], [2.902, 0.668, 20.409], [6.424, 7.235, 18.872], [7.87, 2.678, 24.652], [6.193, 8.205, 15.163], [6.12, 2.998, 22.837], [4.435, 9.677, 21.047], [7.87, 7.927, 24.652], [4.369, 7.924, 24.651], [7.868, 4.115, 23.126], [9.74, 2.149, 18.844], [3.069, 5.969, 17.209], [6.1, 5.632, 20.479], [0.664, 9.616, 20.841], [2.619, 2.996, 22.831], [4.367, 2.675, 24.65], [9.706, 0.659, 20.449], [7.864, 0.236, 24.6], [9.607, 0.276, 22.641], [9.617, 7.651, 19.22], [2.854, 9.522, 19.154], [0.872, 2.674, 24.65], [2.615, 0.272, 22.64], [4.516, 8.348, 19.384], [4.706, 7.032, 20.782], [8.2, 3.208, 15.879], [6.171, 3.764, 16.656], [2.839, 6.902, 19.033], [6.357, 5.663, 15.758], [1.025, 6.653, 17.167], [0.87, 9.362, 23.124], [9.618, 8.25, 22.837], [6.114, 0.275, 22.64], [0.866, 0.233, 24.593], [4.369, 4.113, 23.123], [2.616, 5.521, 22.639], [7.855, 1.726, 20.611], [3.701, 9.544, 15.022], [6.12, 6.776, 24.225], [6.113, 5.524, 22.639], [8.08, 3.251, 19.246], [1.045, 1.634, 20.272], [2.891, 1.798, 18.692], [4.37, 0.233, 24.596], [0.493, 9.52, 17.886], [6.12, 8.249, 22.837], [4.57, 1.717, 20.635], [9.607, 5.525, 22.64], [6.116, 0.596, 20.641], [9.667, 5.934, 20.62], [9.619, 3.0, 22.837], [2.619, 1.526, 24.223], [1.153, 8.351, 19.297], [4.369, 5.482, 24.595], [9.463, 4.874, 18.867], [6.914, 2.104, 17.918], [0.79, 4.373, 21.035], [8.348, 6.54, 17.07], [7.84, 6.953, 20.781], [0.983, 6.835, 20.711], [9.166, 5.904, 12.389], [5.478, 9.679, 12.748], [2.031, 4.4, 18.612], [3.579, 1.98, 13.441], [6.559, 7.246, 16.846], [4.361, 4.507, 20.908], [9.762, 5.195, 15.263], [7.901, 9.579, 21.039], [6.595, 4.568, 18.542], [7.856, 4.384, 20.953], [9.471, 0.269, 16.078], [0.159, 3.698, 16.863], [1.211, 9.359, 15.483], [8.583, 0.819, 13.072], [5.224, 3.721, 14.639], [1.517, 1.826, 13.175], [9.981, 5.628, 17.098], [4.932, 5.784, 14.178], [2.204, 8.272, 14.301], [1.243, 2.553, 18.402], [4.29, 4.47, 16.986], [5.448, 9.801, 14.626], [7.897, 8.5, 19.434]]}, "structure_after_r2SCAN": {"cell_angstrom": [10.5, 10.5, 30.0], "elements": "Si O O O O O O Si O Si O O Si O Si Si O O O O O O O Si O Si Si Si O Si O O Si O Si O O O Si Si O O O O O O Si Si O O O O O O Si Si O O O O O Si Si O O O O Si O Si O Si O Hf Hf O Hf Hf Hf O O Hf Hf O O Hf Hf O Hf O O O O O O O Hf O Hf Hf O O O Hf O O O O O O Hf O O Hf O O O Hf O O O Hf O O O Hf O Hf O O O O O O O Hf Hf O Hf Hf O O O O O O O O O O O Ta O O O O O O O O O O In Ta In Ta Ta O Ta Ta", "tags": "00010101010100010110011010101001110000010110100111100011001011001011111012222121222122121121212221111221221122111111122222211221112121211221211111111111111111111111111111", "positions_angstrom": [[4.192, 7.309, 6.47], [10.113, 2.678, 7.146], [5.676, 0.878, 5.348], [4.515, 4.407, 12.233], [7.445, 2.252, 6.853], [4.738, 7.917, 16.96], [2.158, 2.069, 6.624], [4.712, 8.591, 11.97], [2.629, 6.923, 6.242], [0.68, 10.944, 16.449], [1.363, 6.406, 8.57], [2.445, 5.428, 10.831], [7.486, 5.762, 8.804], [6.693, 7.176, 8.691], [5.198, 10.013, 6.167], [8.573, 0.303, 9.958], [8.448, 8.192, 6.603], [7.746, 5.214, 10.292], [0.476, 3.079, 14.01], [10.499, 6.681, 6.202], [5.989, 3.708, 5.48], [3.888, 3.317, 10.022], [3.164, 8.66, 12.529], [3.377, 1.341, 7.42], [3.212, 7.144, 14.86], [1.363, 6.176, 6.942], [9.909, 10.309, 12.441], [5.959, 2.256, 6.23], [6.348, 1.141, 15.362], [1.162, 3.162, 7.306], [6.44, 9.789, 7.188], [10.401, 4.846, 10.343], [1.072, 5.97, 10.114], [9.933, 0.085, 10.825], [8.837, 1.728, 7.45], [5.156, 6.067, 6.11], [8.263, 9.516, 9.006], [6.666, 4.734, 7.85], [5.213, 7.354, 9.308], [10.097, 3.699, 15.195], [4.788, 8.552, 5.563], [8.687, 3.345, 11.804], [4.857, 5.879, 9.967], [4.737, 2.256, 7.33], [7.455, 0.865, 11.001], [1.644, 3.34, 8.861], [6.424, 5.077, 6.256], [7.911, 1.943, 12.141], [8.678, 11.058, 18.421], [6.465, 2.373, 12.764], [0.904, 10.399, 13.146], [8.926, 6.031, 8.12], [8.643, 1.626, 9.058], [3.774, 10.405, 6.836], [5.118, 3.172, 13.187], [9.034, 4.835, 11.221], [4.245, 7.67, 8.067], [7.83, 5.786, 5.755], [4.934, 8.53, 10.366], [1.404, 4.589, 6.619], [0.767, 7.531, 13.567], [10.199, 7.369, 12.34], [8.938, 6.659, 6.61], [8.978, 0.225, 6.838], [9.36, 8.768, 12.516], [2.813, 1.052, 8.917], [0.557, 7.28, 10.95], [2.531, 2.384, 9.852], [1.88, 2.079, 11.256], [3.93, 4.78, 10.703], [5.412, 7.262, 12.537], [8.029, 9.513, 7.396], [7.696, 9.523, 16.838], [9.891, 2.213, 23.803], [4.644, 10.046, 22.702], [1.145, 8.607, 24.227], [6.392, 2.211, 23.804], [8.027, 1.196, 16.548], [9.891, 7.462, 23.802], [1.464, 1.868, 16.447], [2.893, 8.93, 22.41], [8.141, 10.049, 22.706], [2.893, 7.459, 23.799], [6.259, 10.275, 18.758], [1.139, 6.166, 24.169], [1.142, 4.796, 22.701], [2.725, 6.044, 20.136], [8.137, 6.169, 24.176], [3.221, 1.308, 20.015], [6.68, 7.816, 18.375], [8.143, 3.361, 24.229], [6.047, 8.97, 14.861], [6.393, 3.682, 22.414], [4.667, 10.315, 20.627], [8.144, 8.61, 24.23], [4.642, 8.607, 24.228], [8.141, 4.799, 22.704], [10.01, 2.817, 18.476], [3.11, 6.536, 16.911], [6.332, 6.298, 20.085], [0.97, 10.264, 20.545], [2.892, 3.679, 22.409], [4.64, 3.358, 24.228], [9.991, 1.225, 19.908], [8.137, 0.92, 24.178], [9.88, 0.96, 22.218], [9.841, 8.344, 18.716], [3.053, 10.158, 18.729], [1.145, 3.358, 24.227], [2.888, 0.955, 22.217], [4.686, 8.975, 18.919], [4.854, 7.629, 20.286], [8.665, 3.061, 15.709], [6.113, 4.317, 16.563], [2.891, 7.573, 18.636], [6.46, 6.154, 15.57], [1.142, 7.046, 16.588], [1.143, 10.046, 22.701], [9.891, 8.934, 22.414], [6.388, 0.958, 22.218], [1.139, 0.916, 24.171], [4.642, 4.796, 22.701], [2.889, 6.205, 22.216], [8.167, 2.376, 20.279], [3.55, 10.106, 14.729], [6.393, 7.459, 23.803], [6.386, 6.208, 22.216], [8.315, 3.834, 18.911], [1.36, 2.279, 19.867], [3.215, 2.416, 18.249], [4.643, 0.916, 24.174], [0.556, 10.615, 18.029], [6.393, 8.932, 22.414], [4.906, 2.338, 20.186], [9.88, 6.209, 22.217], [6.445, 1.206, 20.188], [9.847, 6.603, 20.184], [9.892, 3.683, 22.414], [2.892, 2.21, 23.801], [1.335, 9.035, 19.02], [4.642, 6.165, 24.172], [9.59, 5.533, 18.371], [7.006, 2.711, 17.67], [1.036, 5.06, 20.615], [8.565, 7.234, 16.381], [8.051, 7.635, 20.32], [1.143, 7.532, 20.381], [9.229, 6.048, 12.32], [5.417, 9.994, 12.453], [2.276, 5.021, 18.291], [4.062, 1.96, 13.525], [6.681, 7.953, 16.368], [4.595, 5.151, 20.512], [9.642, 5.276, 14.908], [8.23, 10.223, 20.58], [6.737, 5.172, 18.289], [8.163, 5.076, 20.542], [9.745, 0.617, 15.753], [0.522, 4.223, 16.511], [1.357, 9.643, 15.693], [8.901, 0.978, 13.047], [5.473, 4.061, 14.489], [1.872, 1.837, 13.25], [10.034, 6.133, 16.571], [4.98, 6.106, 14.075], [2.167, 8.677, 14.191], [1.548, 3.148, 18.031], [4.308, 4.967, 16.655], [5.243, 10.601, 14.233], [8.089, 9.174, 18.915]]}, "run_times": ["melt and quench of 2 cells with the learned potential PET-MAD, 64 runs (170 atoms): 2,376 to 5,275 s each on 4 vCPUs (AMD EPYC, Intel Xeon).", "r²SCAN relaxation, 128 runs (170 atoms): 103 to 959 s each on 16 vCPUs (AMD EPYC, Intel Xeon).", "HSE06 single point, 4 runs (170 atoms): 453 to 756 s each on 16 vCPUs (AMD EPYC, Intel Xeon)."]}